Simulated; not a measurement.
{"formula": "K3Ag3HgBr8", "space_group": "R-3m", "property": "electric field gradients and quadrupole couplings", "method": {"name": "r²SCAN+rVV10", "program": "dft", "known_error": "These runs use's own PAW data, which differ from the ground state's."}, "notes": ["The gradients are for atoms at rest. Vzz is the tensor's principal value of largest size. A coupling is the size of eQVzz/h, for the isotope's tabulated quadrupole moment Q (Stone, IAEA, INDC(NDS)-0833, 2021). A site's number counts its element's sites in the structure's order.", "Spin–orbit coupling is left out, which can move the gradients at and beside Hg. In our tests it moved some heavy elements' by next to nothing, and Bi's in Bi₂Se₃ by over half.", "We haven't compared a gradient at Hg with measurement, so the known error doesn't cover it.", "The remaining notes are on the crystal's structure and ground state.", "r²SCAN+rVV10 puts Cu's and Ag's filled d levels too high, so such a compound's gap is typically 1 to 2 eV too narrow, and can close."], "structure": {"cell": {"a": 8.423, "c": 21.917}, "sites": [["K", "9d", 0.5, 0, 0.5], ["Ag", "9e", 0.5, 0, 0], ["Hg", "3a", 0, 0, 0], ["Br", "6c", 0, 0, 0.2618], ["Br", "18h", 0.1648, 0.8352, 0.0701]], "relaxed_in": "r²SCAN+rVV10", "starting_structure": "a calculated one from the Alexandria database"}, "values": {"sites": {"K": {"Vzz_1e21_V_per_m2": -1.2, "asymmetry": 0.28, "isotope": "39K", "quadrupole_coupling_size_MHz": 1.75, "highest_NQR_line_MHz": 0.884}, "Ag": {"Vzz_1e21_V_per_m2": 1.36, "asymmetry": 0.07}, "Hg": {"Vzz_1e21_V_per_m2": 3.75, "asymmetry": 0.0, "Vzz_axis": "along c", "isotope": "201Hg", "quadrupole_coupling_size_MHz": 35.1, "highest_NQR_line_MHz": 17.6}, "Br1": {"Vzz_1e21_V_per_m2": -0.71, "asymmetry": 0.0, "isotope": "79Br", "quadrupole_coupling_size_MHz": 5.3, "highest_NQR_line_MHz": 2.65}, "Br2": {"Vzz_1e21_V_per_m2": 10.6, "asymmetry": 0.13, "isotope": "79Br", "quadrupole_coupling_size_MHz": 79.4, "highest_NQR_line_MHz": 39.8}}}, "ground_state": {"method": "r²SCAN+rVV10", "program": "dft", "energy_above_hull_meV_per_atom": 41, "magnetic_order": "none"}, "notes_on_the_results": {"notes": ["The remaining notes are on the crystal's structure and ground state.", "The crystal's relaxation began in space group C2/m with 15 atoms in the primitive cell, and ended within 0.03 Å of the higher symmetry of space group R-3m."]}, "run_times": {"this_property": ["r²SCAN+rVV10 single point with electric field gradients (15 atoms, 100 k-points): 34 s on 4 vCPUs (Intel Xeon)."]}}